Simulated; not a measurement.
{"formula": "Ba2GeO4", "space_group": "P2_1/c", "property": "point defect", "of": {"defect": "Ho on Ba's site", "site": ["Ba", "4e", 0.0355, -0.0012, 0.3028]}, "method": {"name": "HSE06 supercell at one k-point, with the atoms held where r²SCAN left them after a search in PBEsol, and corrected for its size, with the 4f electrons of Ho held in the core, as many as Ho³⁺ has", "program": "VASP 6.6.1, with our DFT code for the band gap and the permittivities, and pydefect 0.10.1 for the correction", "known_error": "This sort of defect wasn't checked systematically, but donors' levels deeper than 0.1 eV were 0.3 eV from measured ones on average, and anion vacancies' 0.5 eV; any level at which the 4f shell of Ho gains or loses an electron is missing, and so is any charge that needs one."}, "notes": ["This Ho has its usual valence at a charge of +1, so at −1 the last electrons may be trapped on the host's atoms beside it. Only the nearest neighbours are listed, so longer bonds may be left out.", "The remaining notes are on the crystal's structure and ground state.", "The gap in r²SCAN is typically 20 to 30% too narrow, by our tests."], "caution": "Some of these results are doubtful; see the notes after them.", "structure": {"cell": {"a": 6.01, "b": 7.61, "c": 11.832, "beta": 118.13}, "sites": [["Ba", "4e", 0.0355, -0.0012, 0.3028], ["Ba", "4e", 0.3192, 0.658, 0.5793], ["Ge", "4e", 0.336, 0.2209, 0.5805], ["O", "4e", 0.1459, 0.1805, 0.1399], ["O", "4e", 0.231, 0.1826, 0.9269], ["O", "4e", 0.299, 0.5074, 0.073], ["O", "4e", 0.3457, 0.7222, 0.3249]], "relaxed_in": "r²SCAN", "starting_structure": "a calculated one from the Alexandria database"}, "values": {"host_band_gap_eV": 5.83, "stable_charges": [1, -1], "transition_levels": [{"charges": "+1/-1", "above_valence_band_eV": 4.26, "below_conduction_band_eV": 1.57}]}, "ground_state": {"method": "r²SCAN", "program": "our DFT code", "energy_above_hull_meV_per_atom": 0, "magnetic_order": "none"}, "notes_on_the_results": {"notes": ["Charges from +1 to −1 were calculated, in a supercell of 56 atoms whose images lie 9.7 Å apart. There, at one mean-value k-point, away from Γ, VASP relaxed 13 defect structures with PBEsol, and then, with r²SCAN, the best at each charge that the defect held. A relaxation stops, often at its first step in the second functional, once it is predicted to gain under 4 meV more in the first or 8 meV in the second, and that gain is counted. One that runs out of steps may have up to 50 meV left. The size correction (after Kumagai and Oba) uses a static permittivity of 13 to 21 by axis. Of two sites it is on the one that is lowest at a charge of +1, by 0.51 eV in PBEsol. Its other charges were started only there, and on another site its levels may differ.", "VASP then ran HSE06 on four of the defect's structures and on the perfect cell, with the atoms held. Those are the states that were stable in r²SCAN or might become so, and the hybrid hasn't tested any other charge. The valence-band top is the perfect cell's highest level, moved by r²SCAN's step from its k-point to the true top, and the gap of 5.8 eV is HSE06's by our DFT code.", "As the Fermi level rises through the gap, the defect's charge goes from +1 to −1. (+1/−1) lies 4.26 eV above the valence-band top and 1.57 eV below the conduction-band bottom. It takes more than one electron at once (negative U), and there the charge 0 lies 0.78 eV higher.", "Counting from the valence-band top, the study from r²SCAN's energies, in the same gap, has (+1/−1) at 4.16 eV.", "At a charge of +1, it has 7 O at 2.26 to 2.69 Å, where Ba had 8 O at 2.67 to 3.00 Å (of which 1 O is now 3.90 Å away), and lies 0.3 Å off the site, and 4 O atoms have moved 0.6 to 0.8 Å off their sites. At a charge of −1, it has 7 O at 2.23 to 2.51 Å, where Ba had 8 O at 2.67 to 3.00 Å (of which 1 O is now 4.11 Å away), and one O atom has moved 1.9 Å off its site.", "At a charge of −1 at least one starting structure didn't settle, or rearranged the whole cell, and is left out. The 4f electrons of Ho are held in the core, so any band edge, level or trapping that they would bring is left out.", "HSE06 often makes so wide a gap too narrow, by a few tenths of an eV or, in the widest, by over 2 eV, so levels may lie further from one edge or both than is given, and one just inside the true gap may be missed."]}, "run_times": {"this_property": ["Our DFT code, r²SCAN single point (28 atoms, 24 k-points): 15 s on 4 vCPUs (AMD EPYC).", "Our DFT code, HSE06 single point with band energies (28 atoms, 12 k-points, bands at 1 k-point): 2.2 min on 16 vCPUs (AMD EPYC).", "Our DFT code, r²SCAN single point with band energies (28 atoms, 40 k-points, bands at 4 k-points): 11 s on 16 vCPUs (AMD EPYC).", "Our DFT code, r²SCAN DFPT Γ-point phonons, permittivity and Born charges with their ground state (28 atoms, 24 k-points, further k-points of its own for the field's response): 2.0 min on 16 vCPUs (AMD EPYC).", "pydefect, finite-size charge corrections, 20 runs: 2 to 3 s each on 4 vCPUs, summing to 41 s.", "Its runs, timed or not, include those on the perfect crystal, and the semilocal search for the defect's structures."]}}